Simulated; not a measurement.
{"formula": "YSc5N6", "space_group": "C2/m", "property": "lattice thermal conductivity", "of": {"temperature_K": 600}, "method": {"name": "the phonons' Boltzmann equation with three-phonon, four-phonon and isotope scattering, and wave-like tunnelling between branches, on forces from r²SCAN", "program": "The DFT code, phono3py 4.13 and FourPhonon 1.3, with our own scripts for the force constants", "known_error": "In our test of r²SCAN near 300 K on 44 crystals that are bonded in three dimensions, it lay typically 13% above single crystals' measured values and 50% above polycrystals', and one in ten was off by a factor of 2."}, "notes": ["Y and Sc are ordered here on sites with like surroundings, over which a real sample may mix them at random. The conductivity is the ordered model's. Scattering by disorder is left out, so the disordered alloy's may be several times lower, above all where it mixes unlike masses.", "The conductivity is a mean over directions, for the perfect lattice as it is at 0 K, whether or not that survives to this temperature.", "The force constants were fitted to the forces in 118 randomly displaced supercells, with Born charges found by perturbation theory with r²SCAN.", "The strongest bonds set the cubic forces' share, which says little of a loosely held atom.", "The carriers' medians are weighted by the heat that each mode carries, and that of the free path needn't be the product of the other two. These medians follow whichever modes still carry the heat, so more scattering can raise them.", "Branches are counted from the lowest at each wavevector.", "The phonons' mesh has 810 wavevectors, and a listed mode's share of the heat is that of all its equivalent wavevectors together. The modes nearest Γ also stand for the longer waves that the mesh misses, so their shares, and those of the lowest frequencies, depend on the mesh.", "Tunnelling between branches is in the conductivity, and is left out of the shares of the heat and of the medians.", "The grains' walls are taken to scatter every phonon. The values by axis within one grain have the bulk crystal's tunnelling.", "This cell is nearly made up of copies of a smaller one, whose branches it folds together, so tunnelling's share isn't settled. In our test, on structures that a learned potential relaxed and with its forces, practically pure MgO, Si and AlN in cells of 16 to 64 atoms got 11 to 25% less conductivity than in their own cells, and up to 22% of it counted as tunnelling, against under 1%.", "An element's sites are numbered in the order in which the structure lists them.", "Wavevectors q are in the reciprocal axes of the conventional cell."], "caution": "The crystal's structure or ground state is in some doubt; see the notes after the results.", "values": {"conductivity_W_per_m_K": 7.0, "conductivity_by_axis_W_per_m_K": {"a": 6.9, "b": 6.8, "c": 7.2}, "isotopically_pure_conductivity_W_per_m_K": 7.0, "conductivity_in_100_nm_grains_W_per_m_K": 5.1, "conductivity_by_axis_within_one_100_nm_grain_W_per_m_K": {"a": 5.2, "b": 4.9, "c": 5.2}, "frequency_below_which_heat_is_carried_in_100_nm_grains_cm-1": {"50%": 132, "90%": 354}, "percent_of_heat_by_the_lowest_three_branches_in_100_nm_grains": 66, "lattice_thermal_diffusivity_mm2_per_s": 2.2, "isochoric_heat_capacity_MJ_per_m3_K": 3.23, "heat_carriers": {"median_free_path_nm": 26, "median_speed_km_per_s": 5.1, "median_lifetime_ps": 5.2, "percent_of_heat_capacity_that_carries_half_the_heat": 0.52}, "frequency_below_which_heat_is_carried_cm-1": {"50%": 100, "90%": 321}, "percent_of_heat_by_frequency_cm-1": {"0 to 50": 11, "50 to 100": 39, "100 to 150": 21, "150 to 200": 7, "200 to 250": 3, "250 to 300": 7, "300 to 350": 5, "350 to 400": 3, "over 400": 4}, "percent_of_heat_by_branch": {"1": 15, "2": 35, "3": 26, "4": 1, "5": 1, "6": 0, "7 to 36": 22}, "modes_that_carry_the_most_heat": [{"branch": 3, "at": "q = (0, 0, 1/9)", "equivalent_wavevectors": 2, "frequency_cm-1": 67, "speed_km_per_s": 9.4, "lifetime_ps": 22, "percent_of_heat": 4.3}, {"branch": 2, "at": "q = (0, 1/5, 0)", "equivalent_wavevectors": 2, "frequency_cm-1": 40, "speed_km_per_s": 5.8, "lifetime_ps": 50, "percent_of_heat": 3.6}, {"branch": 3, "at": "q = (1/9, 0, 0)", "equivalent_wavevectors": 2, "frequency_cm-1": 66, "speed_km_per_s": 9.4, "lifetime_ps": 18, "percent_of_heat": 3.3}, {"branch": 2, "at": "q = (0, 1/5, 1/9)", "equivalent_wavevectors": 4, "frequency_cm-1": 57, "speed_km_per_s": 5.6, "lifetime_ps": 23, "percent_of_heat": 2.6}, {"branch": 2, "at": "q = (1/9, 1/5, 0)", "equivalent_wavevectors": 4, "frequency_cm-1": 57, "speed_km_per_s": 5.5, "lifetime_ps": 23, "percent_of_heat": 2.6}, {"branch": 3, "at": "q = (0, 1/5, 0)", "equivalent_wavevectors": 2, "frequency_cm-1": 65, "speed_km_per_s": 9.3, "lifetime_ps": 14, "percent_of_heat": 2.6}, {"branch": 2, "at": "q = (1/9, 0, −1/9)", "equivalent_wavevectors": 2, "frequency_cm-1": 47, "speed_km_per_s": 5.6, "lifetime_ps": 36, "percent_of_heat": 2.5}, {"branch": 1, "at": "q = (1/9, 0, −1/9)", "equivalent_wavevectors": 2, "frequency_cm-1": 47, "speed_km_per_s": 5.6, "lifetime_ps": 36, "percent_of_heat": 2.5}], "heat_capacity_weighted_anharmonic_linewidth_percent_of_frequency": 3.9, "cubic_forces_at_classical_thermal_displacements_percent_of_harmonic": 15, "four_phonon_percent_of_heat_carrying_phonons_scattering": 10, "tunnelling_percent_of_conductivity": null}, "structure": {"cell": {"a": 5.6, "b": 9.701, "c": 5.595, "beta": 109.46}, "sites": [["Y", "2a", 0, 0, 0], ["Sc", "2d", 0, 0.5, 0.5], ["Sc", "4g", 0, 0.3337, 0], ["Sc", "4h", 0, 0.1689, 0.5], ["N", "4i", 0.2582, 0, 0.7446], ["N", "8j", 0.2434, 0.3284, 0.7453]], "relaxed_in": "r²SCAN", "starting_structure": "a calculated one from the Alexandria database"}, "ground_state": {"method": "r²SCAN", "program": "dft", "energy_above_hull_meV_per_atom": 39, "magnetic_order": "none"}, "notes_on_the_results": {"notes": ["The conductivity would be 11% higher without four-phonon scattering, and unchanged in the relaxation-time approximation.", "Our own correction for the longest sound waves, which phono3py's mesh samples poorly, gives 13% of the conductivity.", "Tunnelling isn't calculated again for the mean values without four-phonon scattering, with one isotope of each element and in grains, but is held at 0.96 W/(m K).", "By the fitted force constants, the lowest optical mode at Γ is 185 cm⁻¹, moving the atoms mostly along a, with 63% of its kinetic energy on Sc (46% on Sc3 and 11% on Sc2) and 36% on Y; and the lowest mode of the waves that double the cell, at q = (0, 0, 1/2), is 134 cm⁻¹, moving the atoms mostly along a, with 50% of its kinetic energy on Y and 45% on Sc (45% on Sc2).", "A separate calculation of its harmonic spectrum, by frozen waves, found no imaginary mode at its own wavevectors.", "The remaining notes are on the crystal's structure and ground state.", "In r²SCAN, a gap as narrow as this crystal's is often half the real one, or less."]}, "run_times": {"this_property": ["Drawing of randomly displaced supercells: 2 s on 4 vCPUs (Intel Xeon).", "r²SCAN single point, 91 runs: from 24 s (36 atoms, 40 k-points) to 3.9 min (60 atoms, 25 k-points) on 4 vCPUs, summing to 2.1 h.", "r²SCAN single point, 11 runs: from 3 s (60 atoms, 30 k-points) to 4 s (60 atoms, 60 k-points) on one H100 GPU, summing to 37 s.", "r²SCAN single point, 20 runs: from 12 s (36 atoms, 45 k-points) to 56 s (60 atoms, 36 k-points) on 16 vCPUs, summing to 10 min.", "r²SCAN DFPT permittivity and Born charges with their ground state (12 atoms, 180 k-points, 8×8×8 k-mesh for the density and further k-points of its own for the field's response): 5.0 min on 4 vCPUs (Intel Xeon 6975P-C).", "phono3py and FourPhonon, phonon Boltzmann transport with three-phonon scattering and randomly sampled four-phonon processes, after a fit of force constants to given forces (12 atoms, 810 three-phonon q-points): 6.6 min on 16 vCPUs (Intel Xeon).", "Together these used 13 vCPU-hours and 37 s of an H100."]}}